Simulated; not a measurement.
{"material": "amorphous Al₀.₆Ti₀.₄O₁.₇ on Si", "family": "amorphous insulators on silicon, germanium and other cubic channels", "design": {"channel": "Si", "host": "Al", "guest": "Ti", "share": 0.4, "nitrogen": 0}, "what": "one periodic stack of amorphous Al₀.₆Ti₀.₄O₁.₇ and Si(001), with two interfaces", "formula": "Al28Ti19O96Si88", "method": "A stack is periodic, with two abrupt interfaces on Si(001), and has no native oxide, interlayer, hydrogen or fixed charge. The insulator has just enough extra anions to take the electrons of the faces' cut bonds. The insulator was melted and quenched between the faces by the learned potential PET-MAD, with every mass set to 25 u, under restraints that keep the channel whole, its back bonds free of anions, the anions apart and the film unpolarised. Then r²SCAN relaxed it for up to about eight steps at one k-point, with the channel's inner planes held, and lined up the two sides by the potentials at their atoms. The insulator's edges are medians over 6 cells of the glass alone, which PET-MAD quenched and r²SCAN relaxed. They are from PBE0 with 1/ε∞ of exact exchange, in one snapshot of PET-MAD's zero-point and 300 K vibrations. The channel's edges are HSE06's at r²SCAN's lattice, with the valence edge raised as spin–orbit coupling raises r²SCAN's. The code is our DFT code, but for the channel's lattice and spin–orbit shift and the glass's ε∞, which are VASP's.", "check_against_measurements": {"summary": "This method failed its check, against internal photoemission from one group on 12 channels and photoemission from seven groups on silicon. Between channels, a change in the insulator's conduction edge over the channel's valence edge was 0.68 eV off (root mean square), where 0.5 was allowed and predicting no change gives 0.70. A change of insulator was 0.69 eV off for electrons, against 0.64, and 0.87 for holes, against 0.92. Without silica, both were about twice as far off as predicting no change. Against internal photoemission, the conduction edges of insulators other than silica lay 0.5 eV too low on silicon, on average, and 0.5 eV too high on germanium. Barriers for holes were 0.7 eV too high on average, and Al₂O₃'s and HfO₂'s on silicon 0.9 to 2.3 eV too high. Nine of the alloy channels weren't compared, SiGe among them. The channel's gap, which the barrier for electrons subtracts, is unchecked, as are the density, the permittivity and the bonds.", "properties": {}}, "caveats": ["The potential feels no long-range field, and it sets where the ions near the interface end up, and so the interface's dipole. Melting eight pairs again in r²SCAN moved their mean barriers by up to 0.7 eV, and the standard errors leave that out.", "A stack has a gap if r²SCAN gives it over 0.3 eV at its one k-point. The others are averaged in, and the mean is unsound if they are the majority.", "By our own rule, a cell is partly crystallised if its cations' strongest Bragg peak is over half a perfect crystal's. Glassy ones have 0.15 to 0.4 of it, and some lie between.", "The hybrid's gaps of these glasses can miss those of real films by about 2 eV either way. Silica's is 9.9 eV against a measured 8.9 (Afanas'ev and Stesmans, 2000)."], "why_null": "On silicon, melts by this potential put the conduction edges of Al₂O₃, AlN and ZrO₂ 0.9 to 1.7 eV below those from internal photoemission, so such melts' barriers are left null where the cations are mostly Al or mostly Zr.", "against_photoemission": "This very pair wasn't compared. In the check's Al₂O₃ on Si, the insulator's conduction edge over the channel's valence edge is 1.37 eV below the median of 4 series of measurements (whose values span 0.6 eV), and the barrier for holes is 1.87 eV above the median of 6 series of measurements (whose values span 1.0 eV). This design may miss by another amount.", "this_stack": {"electron_barrier_ev": null, "hole_barrier_ev": null, "r2scan_gap_at_one_k_point_ev": 0.034}, "mean_of_all_stacks": {"electron_barrier_ev": null, "hole_barrier_ev": null, "percent_with_a_gap": 0.0}, "partly_crystallised": false, "strongest_bragg_peak_of_the_cations": 0.206, "mean_atom_of_the_channel_faces": {"bonds_to_insulator_anions": 2.0, "bonds_to_insulator_cations": 0.0, "bonds_along_the_face": 0.0, "share_with_under_four_bonds": 0.0}, "largest_force_left_ev_angstrom": 0.048, "quench_ps": 14.4, "structure_from_learned_potential": {"lattice_angstrom": [[10.88, 0.0, 0.0], [0.0, 10.88, 0.0], [0.0, 0.0, 31.028]], "sites_fractional": [["Si", 0.9655, 0.9813, 0.4408], ["Si", 0.2757, 0.2732, 0.4376], ["Si", 0.0212, 0.5127, 0.4348], ["Si", 0.2137, 0.731, 0.4377], ["Si", 0.5052, 0.0322, 0.4445], ["Si", 0.7348, 0.2207, 0.4443], ["Si", 0.4762, 0.489, 0.4404], ["Si", 0.7599, 0.77, 0.4409], ["Si", 0.1293, 0.3727, 0.3929], ["Si", 0.3786, 0.1308, 0.3932], ["Si", 0.1158, 0.8799, 0.3958], ["Si", 0.3696, 0.6292, 0.396], ["Si", 0.628, 0.376, 0.4007], ["Si", 0.8696, 0.1244, 0.3949], ["Si", 0.6128, 0.8787, 0.3996], ["Si", 0.8698, 0.6256, 0.3965], ["Si", 0.9988, 0.248, 0.3515], ["Si", 0.2493, 0.001, 0.3522], ["Si", 0.9959, 0.7501, 0.3512], ["Si", 0.2517, 0.5013, 0.3501], ["Si", 0.5063, 0.2546, 0.3514], ["Si", 0.7432, 0.9968, 0.3521], ["Si", 0.4979, 0.752, 0.3526], ["Si", 0.7488, 0.4977, 0.3529], ["Si", 0.125, 0.125, 0.3068], ["Si", 0.375, 0.375, 0.3068], ["Si", 0.125, 0.625, 0.3068], ["Si", 0.375, 0.875, 0.3068], ["Si", 0.625, 0.125, 0.3068], ["Si", 0.875, 0.375, 0.3068], ["Si", 0.625, 0.625, 0.3068], ["Si", 0.875, 0.875, 0.3068], ["Si", 0.0, 0.0, 0.263], ["Si", 0.25, 0.25, 0.263], ["Si", 0.0, 0.5, 0.263], ["Si", 0.25, 0.75, 0.263], ["Si", 0.5, 0.0, 0.263], ["Si", 0.75, 0.25, 0.263], ["Si", 0.5, 0.5, 0.263], ["Si", 0.75, 0.75, 0.263], ["Si", 0.125, 0.375, 0.2191], ["Si", 0.375, 0.125, 0.2191], ["Si", 0.125, 0.875, 0.2191], ["Si", 0.375, 0.625, 0.2191], ["Si", 0.625, 0.375, 0.2191], ["Si", 0.875, 0.125, 0.2191], ["Si", 0.625, 0.875, 0.2191], ["Si", 0.875, 0.625, 0.2191], ["Si", 0.0, 0.25, 0.1753], ["Si", 0.25, 0.0, 0.1753], ["Si", 0.0, 0.75, 0.1753], ["Si", 0.25, 0.5, 0.1753], ["Si", 0.5, 0.25, 0.1753], ["Si", 0.75, 0.0, 0.1753], ["Si", 0.5, 0.75, 0.1753], ["Si", 0.75, 0.5, 0.1753], ["Si", 0.125, 0.125, 0.1315], ["Si", 0.375, 0.375, 0.1315], ["Si", 0.125, 0.625, 0.1315], ["Si", 0.375, 0.875, 0.1315], ["Si", 0.625, 0.125, 0.1315], ["Si", 0.875, 0.375, 0.1315], ["Si", 0.625, 0.625, 0.1315], ["Si", 0.875, 0.875, 0.1315], ["Si", 0.0026, 0.9959, 0.0878], ["Si", 0.254, 0.2486, 0.087], ["Si", 0.0006, 0.4954, 0.0872], ["Si", 0.254, 0.7488, 0.0875], ["Si", 0.4997, 0.9985, 0.0875], ["Si", 0.7533, 0.249, 0.0868], ["Si", 0.4999, 0.4973, 0.0858], ["Si", 0.7543, 0.7478, 0.0883], ["Si", 0.1254, 0.3689, 0.0431], ["Si", 0.3769, 0.1223, 0.0423], ["Si", 0.1314, 0.8742, 0.044], ["Si", 0.3762, 0.6265, 0.0416], ["Si", 0.6253, 0.3684, 0.0418], ["Si", 0.8806, 0.121, 0.0441], ["Si", 0.6309, 0.8744, 0.046], ["Si", 0.8773, 0.622, 0.0437], ["Si", 0.0238, 0.2204, 0.9992], ["Si", 0.2352, 0.0155, 0.9981], ["Si", 0.0254, 0.7287, 0.0025], ["Si", 0.2265, 0.5179, 0.0009], ["Si", 0.5256, 0.2185, 0.9977], ["Si", 0.7376, 0.0142, 0.0014], ["Si", 0.5267, 0.7366, 0.0013], ["Si", 0.7282, 0.519, 0.0011], ["O", 0.1098, 0.4863, 0.8628], ["O", 0.6955, 0.8247, 0.7181], ["O", 0.5, 0.2257, 0.5297], ["O", 0.2962, 0.9605, 0.9551], ["O", 0.2466, 0.2088, 0.4831], ["O", 0.732, 0.2546, 0.7988], ["O", 0.4772, 0.2627, 0.7935], ["O", 0.7677, 0.4853, 0.9508], ["O", 0.4449, 0.8712, 0.8758], ["O", 0.7846, 0.5968, 0.7211], ["O", 0.4826, 0.2529, 0.9499], ["Ti", 0.5957, 0.2285, 0.5745], ["Ti", 0.8193, 0.1195, 0.7], ["O", 0.4719, 0.6153, 0.7217], ["O", 0.3358, 0.9874, 0.6421], ["Ti", 0.1304, 0.7134, 0.6697], ["O", 0.0127, 0.7682, 0.5461], ["Al", 0.735, 0.3081, 0.8539], ["O", 0.8849, 0.3513, 0.8705], ["Ti", 0.8885, 0.4006, 0.5235], ["O", 0.6335, 0.1167, 0.9907], ["O", 0.7371, 0.7334, 0.9211], ["O", 0.704, 0.0621, 0.7321], ["O", 0.0538, 0.6233, 0.7998], ["O", 0.0082, 0.7462, 0.7173], ["Ti", 0.1721, 0.1383, 0.8591], ["O", 0.7553, 0.4799, 0.5098], ["Al", 0.0655, 0.8764, 0.8573], ["O", 0.1175, 0.3294, 0.7272], ["O", 0.2205, 0.5892, 0.702], ["O", 0.5708, 0.0137, 0.7967], ["O", 0.5189, 0.5502, 0.4849], ["Al", 0.3859, 0.6229, 0.6726], ["Al", 0.5713, 0.7788, 0.9051], ["O", 0.8405, 0.613, 0.8576], ["O", 0.234, 0.8976, 0.5686], ["O", 0.1538, 0.1683, 0.8024], ["O", 0.6282, 0.1182, 0.4537], ["O", 0.1239, 0.6217, 0.9892], ["O", 0.254, 0.0965, 0.721], ["Ti", 0.2373, 0.4111, 0.6966], ["Al", 0.3179, 0.9645, 0.6999], ["O", 0.7945, 0.7633, 0.6068], ["O", 0.9794, 0.4963, 0.558], ["O", 0.9105, 0.8642, 0.8752], ["O", 0.0998, 0.0974, 0.6234], ["O", 0.277, 0.6964, 0.7912], ["O", 0.2379, 0.8025, 0.4824], ["O", 0.2349, 0.2851, 0.6492], ["Al", 0.765, 0.0293, 0.6129], ["O", 0.8687, 0.8701, 0.45], ["Al", 0.1647, 0.7913, 0.5306], ["Al", 0.3604, 0.149, 0.517], ["O", 0.36, 0.3905, 0.7307], ["O", 0.4747, 0.5307, 0.8029], ["O", 0.2663, 0.4614, 0.9538], ["Al", 0.7707, 0.359, 0.7562], ["O", 0.5529, 0.6568, 0.6511], ["O", 0.7412, 0.3516, 0.5872], ["Al", 0.4863, 0.5034, 0.8603], ["O", 0.0809, 0.8744, 0.7996], ["Ti", 0.1316, 0.7652, 0.7626], ["Al", 0.3239, 0.7712, 0.59], ["Ti", 0.2528, 0.427, 0.898], ["O", 0.619, 0.6193, 0.9936], ["O", 0.7515, 0.1714, 0.6455], ["Ti", 0.1929, 0.6309, 0.8422], ["Al", 0.8019, 0.329, 0.6446], ["Al", 0.9907, 0.2623, 0.9012], ["O", 0.7874, 0.9647, 0.9558], ["O", 0.8793, 0.4421, 0.7861], ["O", 0.967, 0.3267, 0.636], ["O", 0.8088, 0.2336, 0.4919], ["O", 0.7224, 0.11, 0.5628], ["Al", 0.6494, 0.5989, 0.5116], ["Al", 0.5926, 0.1685, 0.8082], ["Ti", 0.1283, 0.1715, 0.7441], ["Al", 0.8064, 0.7737, 0.8446], ["O", 0.8967, 0.9803, 0.5771], ["O", 0.0701, 0.6209, 0.6285], ["Al", 0.0203, 0.0059, 0.6619], ["O", 0.6253, 0.427, 0.7402], ["O", 0.1963, 0.4064, 0.5821], ["Ti", 0.9566, 0.5087, 0.8295], ["Al", 0.4805, 0.3981, 0.7671], ["O", 0.3005, 0.7346, 0.6444], ["Al", 0.595, 0.935, 0.7427], ["O", 0.1288, 0.1179, 0.9856], ["O", 0.8609, 0.9844, 0.6599], ["O", 0.5045, 0.8014, 0.9555], ["O", 0.0654, 0.8612, 0.6409], ["O", 0.3729, 0.3836, 0.4496], ["O", 0.9767, 0.7868, 0.9585], ["Al", 0.3314, 0.9649, 0.901], ["Ti", 0.0838, 0.2696, 0.6041], ["O", 0.9632, 0.2731, 0.9555], ["Ti", 0.8337, 0.754, 0.7345], ["O", 0.4258, 0.0221, 0.4884], ["O", 0.4774, 0.7965, 0.5807], ["O", 0.5051, 0.3896, 0.5915], ["O", 0.3285, 0.5703, 0.8707], ["Al", 0.8562, 0.8436, 0.9303], ["O", 0.6355, 0.612, 0.5695], ["O", 0.9787, 0.0402, 0.4898], ["O", 0.9782, 0.2325, 0.5553], ["O", 0.2276, 0.841, 0.7185], ["O", 0.4069, 0.3658, 0.8786], ["O", 0.977, 0.4276, 0.4745], ["Ti", 0.3425, 0.3498, 0.6087], ["Al", 0.4733, 0.2244, 0.8954], ["Ti", 0.6167, 0.7569, 0.6078], ["O", 0.5063, 0.1612, 0.6192], ["O", 0.3583, 0.1173, 0.8821], ["O", 0.2855, 0.1626, 0.5695], ["O", 0.6965, 0.4627, 0.6543], ["O", 0.1179, 0.6193, 0.4516], ["O", 0.1333, 0.7405, 0.8762], ["O", 0.2303, 0.6626, 0.5605], ["Al", 0.2382, 0.0357, 0.5993], ["O", 0.5061, 0.8059, 0.779], ["Al", 0.5, 0.0189, 0.6454], ["O", 0.012, 0.1216, 0.8743], ["Ti", 0.6395, 0.5606, 0.6996], ["O", 0.6569, 0.8251, 0.8549], ["Ti", 0.942, 0.8237, 0.5937], ["Al", 0.1166, 0.5533, 0.5783], ["Ti", 0.8823, 0.1148, 0.5307], ["Ti", 0.7222, 0.5645, 0.9023], ["O", 0.1599, 0.2828, 0.8955], ["O", 0.6481, 0.4402, 0.8647], ["Al", 0.5311, 0.8855, 0.8274], ["O", 0.7071, 0.7284, 0.487], ["O", 0.8238, 0.2939, 0.7078], ["O", 0.6151, 0.1947, 0.8664], ["O", 0.9997, 0.0848, 0.713], ["Al", 0.4293, 0.6659, 0.7737], ["O", 0.5556, 0.6186, 0.8939], ["O", 0.8328, 0.7824, 0.7898], ["O", 0.3569, 0.4785, 0.6476], ["O", 0.6292, 0.9371, 0.6257], ["O", 0.1903, 0.9682, 0.8719], ["Al", 0.6391, 0.4756, 0.5993], ["O", 0.4818, 0.9712, 0.7025]]}, "structure_after_r2scan": {"lattice_angstrom": [[10.88, 0.0, 0.0], [0.0, 10.88, 0.0], [0.0, 0.0, 31.028]], "sites_fractional": [["Si", 0.9645, 0.9805, 0.4397], ["Si", 0.2744, 0.2738, 0.4368], ["Si", 0.0188, 0.5131, 0.4338], ["Si", 0.2114, 0.7296, 0.437], ["Si", 0.5042, 0.0312, 0.4429], ["Si", 0.7328, 0.2186, 0.4436], ["Si", 0.4733, 0.4888, 0.44], ["Si", 0.7595, 0.7699, 0.4395], ["Si", 0.1274, 0.3727, 0.3926], ["Si", 0.3773, 0.1315, 0.3925], ["Si", 0.1162, 0.8801, 0.3954], ["Si", 0.3684, 0.6294, 0.3958], ["Si", 0.6273, 0.3764, 0.4012], ["Si", 0.8696, 0.1254, 0.3947], ["Si", 0.6116, 0.8782, 0.3989], ["Si", 0.8686, 0.6257, 0.3956], ["Si", 0.9986, 0.248, 0.351], ["Si", 0.2492, 0.0008, 0.3518], ["Si", 0.996, 0.7502, 0.3511], ["Si", 0.2511, 0.5008, 0.3501], ["Si", 0.5065, 0.2549, 0.3514], ["Si", 0.7432, 0.9966, 0.3521], ["Si", 0.4973, 0.751, 0.3521], ["Si", 0.7478, 0.4968, 0.3526], ["Si", 0.125, 0.125, 0.3068], ["Si", 0.375, 0.375, 0.3068], ["Si", 0.125, 0.625, 0.3068], ["Si", 0.375, 0.875, 0.3068], ["Si", 0.625, 0.125, 0.3068], ["Si", 0.875, 0.375, 0.3068], ["Si", 0.625, 0.625, 0.3068], ["Si", 0.875, 0.875, 0.3068], ["Si", 0.0, 0.0, 0.263], ["Si", 0.25, 0.25, 0.263], ["Si", 0.0, 0.5, 0.263], ["Si", 0.25, 0.75, 0.263], ["Si", 0.5, 0.0, 0.263], ["Si", 0.75, 0.25, 0.263], ["Si", 0.5, 0.5, 0.263], ["Si", 0.75, 0.75, 0.263], ["Si", 0.125, 0.375, 0.2191], ["Si", 0.375, 0.125, 0.2191], ["Si", 0.125, 0.875, 0.2191], ["Si", 0.375, 0.625, 0.2191], ["Si", 0.625, 0.375, 0.2191], ["Si", 0.875, 0.125, 0.2191], ["Si", 0.625, 0.875, 0.2191], ["Si", 0.875, 0.625, 0.2191], ["Si", 0.0, 0.25, 0.1753], ["Si", 0.25, 0.0, 0.1753], ["Si", 0.0, 0.75, 0.1753], ["Si", 0.25, 0.5, 0.1753], ["Si", 0.5, 0.25, 0.1753], ["Si", 0.75, 0.0, 0.1753], ["Si", 0.5, 0.75, 0.1753], ["Si", 0.75, 0.5, 0.1753], ["Si", 0.125, 0.125, 0.1315], ["Si", 0.375, 0.375, 0.1315], ["Si", 0.125, 0.625, 0.1315], ["Si", 0.375, 0.875, 0.1315], ["Si", 0.625, 0.125, 0.1315], ["Si", 0.875, 0.375, 0.1315], ["Si", 0.625, 0.625, 0.1315], ["Si", 0.875, 0.875, 0.1315], ["Si", 0.0026, 0.9968, 0.0873], ["Si", 0.2525, 0.2491, 0.0863], ["Si", 0.0006, 0.4954, 0.0868], ["Si", 0.2541, 0.7486, 0.0872], ["Si", 0.4998, 0.9992, 0.0874], ["Si", 0.7543, 0.2487, 0.087], ["Si", 0.4997, 0.4987, 0.0859], ["Si", 0.7542, 0.7481, 0.0883], ["Si", 0.1231, 0.3688, 0.0413], ["Si", 0.378, 0.1239, 0.0416], ["Si", 0.1327, 0.8753, 0.0435], ["Si", 0.3766, 0.6268, 0.0405], ["Si", 0.6275, 0.3707, 0.0424], ["Si", 0.8803, 0.1224, 0.043], ["Si", 0.6315, 0.8754, 0.0457], ["Si", 0.8787, 0.6243, 0.0433], ["Si", 0.0234, 0.2184, 0.9968], ["Si", 0.2372, 0.0159, 0.9977], ["Si", 0.0266, 0.7312, 0.0022], ["Si", 0.2244, 0.5195, 0.0005], ["Si", 0.5282, 0.2232, 0.9987], ["Si", 0.7361, 0.0165, 0.001], ["Si", 0.5285, 0.7382, 0.0011], ["Si", 0.7291, 0.5214, 0.0017], ["O", 0.1067, 0.4993, 0.8649], ["O", 0.7062, 0.851, 0.7228], ["O", 0.4998, 0.2174, 0.5275], ["O", 0.293, 0.9645, 0.9528], ["O", 0.2438, 0.2069, 0.4818], ["O", 0.7301, 0.2608, 0.7972], ["O", 0.4742, 0.2682, 0.7949], ["O", 0.7698, 0.4852, 0.9509], ["O", 0.4575, 0.8792, 0.8762], ["O", 0.768, 0.6087, 0.7152], ["O", 0.4891, 0.267, 0.951], ["Ti", 0.5939, 0.224, 0.5724], ["Ti", 0.8085, 0.1274, 0.6986], ["O", 0.461, 0.6215, 0.7205], ["O", 0.3322, 0.9869, 0.6396], ["Ti", 0.123, 0.7199, 0.6704], ["O", 0.0049, 0.7709, 0.5441], ["Al", 0.7404, 0.3128, 0.8525], ["O", 0.8957, 0.3342, 0.866], ["Ti", 0.883, 0.398, 0.5217], ["O", 0.6308, 0.1173, 0.9892], ["O", 0.7406, 0.7374, 0.9202], ["O", 0.6804, 0.0864, 0.728], ["O", 0.0519, 0.6313, 0.8006], ["O", 0.0036, 0.7467, 0.7177], ["Ti", 0.204, 0.1429, 0.8546], ["O", 0.7489, 0.4769, 0.5081], ["Al", 0.0624, 0.9197, 0.8577], ["O", 0.1152, 0.3262, 0.7237], ["O", 0.2112, 0.5816, 0.6962], ["O", 0.5745, 0.0197, 0.7971], ["O", 0.5138, 0.5517, 0.4845], ["Al", 0.3764, 0.6238, 0.6711], ["Al", 0.5766, 0.7831, 0.9052], ["O", 0.8473, 0.6112, 0.8601], ["O", 0.2257, 0.9003, 0.5676], ["O", 0.1688, 0.1769, 0.7996], ["O", 0.627, 0.1157, 0.4532], ["O", 0.1239, 0.624, 0.9873], ["O", 0.245, 0.0921, 0.7167], ["Ti", 0.2384, 0.4075, 0.6944], ["Al", 0.3116, 0.9586, 0.697], ["O", 0.7905, 0.7648, 0.6061], ["O", 0.9731, 0.4945, 0.5569], ["O", 0.9081, 0.8737, 0.875], ["O", 0.095, 0.1039, 0.6226], ["O", 0.272, 0.7063, 0.7914], ["O", 0.2347, 0.8026, 0.4817], ["O", 0.238, 0.2837, 0.6474], ["Al", 0.7627, 0.0267, 0.6121], ["O", 0.8674, 0.8702, 0.4491], ["Al", 0.1575, 0.7942, 0.5291], ["Al", 0.3573, 0.1446, 0.5151], ["O", 0.3578, 0.3919, 0.7304], ["O", 0.4716, 0.5381, 0.8022], ["O", 0.2609, 0.4605, 0.9525], ["Al", 0.7672, 0.3661, 0.7548], ["O", 0.5461, 0.6613, 0.6498], ["O", 0.7394, 0.3494, 0.5842], ["Al", 0.4855, 0.5125, 0.8599], ["O", 0.071, 0.895, 0.7983], ["Ti", 0.1219, 0.7756, 0.7654], ["Al", 0.3164, 0.7741, 0.5886], ["Ti", 0.2509, 0.436, 0.8963], ["O", 0.6209, 0.6213, 0.9914], ["O", 0.7508, 0.175, 0.6426], ["Ti", 0.1858, 0.6493, 0.8444], ["Al", 0.7974, 0.3326, 0.6423], ["Al", 0.9995, 0.2411, 0.8965], ["O", 0.786, 0.9697, 0.9548], ["O", 0.8743, 0.4522, 0.7846], ["O", 0.9629, 0.3355, 0.6347], ["O", 0.8061, 0.231, 0.4916], ["O", 0.7204, 0.1045, 0.5615], ["Al", 0.6467, 0.5993, 0.5096], ["Al", 0.5919, 0.1754, 0.8086], ["Ti", 0.1257, 0.1707, 0.7421], ["Al", 0.813, 0.7717, 0.846], ["O", 0.8978, 0.979, 0.5783], ["O", 0.0524, 0.644, 0.6244], ["Al", 0.0127, 0.0146, 0.6613], ["O", 0.6198, 0.4303, 0.7395], ["O", 0.1888, 0.415, 0.5837], ["Ti", 0.9582, 0.5122, 0.8289], ["Al", 0.4771, 0.4028, 0.7676], ["O", 0.2932, 0.7354, 0.6426], ["Al", 0.5886, 0.9488, 0.7423], ["O", 0.1309, 0.1174, 0.985], ["O", 0.8534, 0.9901, 0.6604], ["O", 0.508, 0.8057, 0.9553], ["O", 0.0605, 0.8701, 0.6424], ["O", 0.3703, 0.3837, 0.4499], ["O", 0.9776, 0.7919, 0.9586], ["Al", 0.3425, 0.9701, 0.9005], ["Ti", 0.0782, 0.2763, 0.6026], ["O", 0.9671, 0.2576, 0.9504], ["Ti", 0.8309, 0.7559, 0.7352], ["O", 0.4233, 0.0182, 0.4865], ["O", 0.4708, 0.7966, 0.5793], ["O", 0.5014, 0.3875, 0.5868], ["O", 0.3262, 0.5797, 0.8706], ["Al", 0.8583, 0.8496, 0.9302], ["O", 0.6322, 0.6124, 0.5677], ["O", 0.9774, 0.0375, 0.4895], ["O", 0.9755, 0.2327, 0.5546], ["O", 0.2209, 0.8367, 0.7162], ["O", 0.4098, 0.3748, 0.8781], ["O", 0.9715, 0.4272, 0.4732], ["Ti", 0.3399, 0.3535, 0.6065], ["Al", 0.4821, 0.2381, 0.8967], ["Ti", 0.6109, 0.7569, 0.6057], ["O", 0.5066, 0.1599, 0.6178], ["O", 0.3721, 0.1257, 0.8826], ["O", 0.2833, 0.1633, 0.5676], ["O", 0.687, 0.461, 0.6507], ["O", 0.1157, 0.6181, 0.4514], ["O", 0.1264, 0.7685, 0.8736], ["O", 0.2225, 0.6657, 0.5592], ["Al", 0.2319, 0.0393, 0.5981], ["O", 0.5021, 0.8139, 0.7779], ["Al", 0.4959, 0.0182, 0.644], ["O", 0.0367, 0.0938, 0.8716], ["Ti", 0.6261, 0.5582, 0.6964], ["O", 0.6611, 0.8198, 0.8523], ["Ti", 0.9424, 0.8165, 0.5945], ["Al", 0.1054, 0.5608, 0.5775], ["Ti", 0.882, 0.1104, 0.5308], ["Ti", 0.7228, 0.567, 0.9034], ["O", 0.1618, 0.2822, 0.8883], ["O", 0.654, 0.4464, 0.8638], ["Al", 0.5377, 0.8877, 0.8266], ["O", 0.7071, 0.7276, 0.4855], ["O", 0.8171, 0.3021, 0.7053], ["O", 0.62, 0.2028, 0.8664], ["O", 0.9906, 0.0918, 0.7127], ["Al", 0.4234, 0.6739, 0.7731], ["O", 0.5568, 0.6232, 0.8938], ["O", 0.8373, 0.7638, 0.7909], ["O", 0.364, 0.4759, 0.6471], ["O", 0.6251, 0.9363, 0.6244], ["O", 0.2208, 0.9725, 0.8623], ["Al", 0.6362, 0.4723, 0.5951], ["O", 0.475, 0.9693, 0.7008]]}, "definitions": "The barrier for holes is the channel's valence edge less the insulator's, and that for electrons is the insulator's conduction edge less the channel's. By our own rule, the glass's valence edge passes over one filled level for every 20 anions, which in oxides usually puts it 0.2 to 0.7 eV under the highest, and with nitrogen can put it further. Its conduction edge passes over up to as many empty levels that are spread over fewer than ten atoms.", "run_times": ["r²SCAN and HSE06 on the channel's crystal in our DFT code (8 atoms): 26 s on 16 vCPUs (Intel Xeon).", "melt, quench and vibrations of the glass with PET-MAD, 6 runs (116 atoms): 2,642 to 3,675 s each on 4 vCPUs (AMD EPYC).", "r²SCAN relaxation of the glass in our DFT code, 6 runs (116 atoms): 158 to 396 s each on 16 vCPUs (AMD EPYC, Intel Xeon).", "levels of the glass in our DFT code, once with HSE06 and twice with dielectric-dependent PBE0, 6 runs (116 atoms): 231 to 496 s each on 16 vCPUs (AMD EPYC, Intel Xeon).", "melt and quench of the insulator on the channel with PET-MAD, 10 runs (231 atoms): 546 to 1,390 s each on 16 vCPUs (AMD EPYC, Intel Xeon).", "r²SCAN relaxation of the stack in our DFT code, 10 runs (231 atoms): 134 to 501 s each on 16 vCPUs (AMD EPYC, Intel Xeon)."]}